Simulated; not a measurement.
{"formula": "CuCrP2S6", "space_group": "P2_1/c", "property": "electric field gradients and quadrupole couplings", "method": {"name": "r²SCAN+rVV10", "program": "dft", "known_error": "In our tests on 74 crystals, none a known magnet or with a U, 83 quadrupole couplings lay typically 10% from the measured ones, but small ones can be far off, and in four salts with nearly degenerate d orbitals Fe's Mössbauer splittings were mostly 1.6 to 3 times too large."}, "notes": ["The gradients are for atoms at rest. Vzz is the tensor's principal value of largest size. A coupling is the size of eQVzz/h, for the isotope's tabulated quadrupole moment Q (Stone, IAEA, INDC(NDS)-0833, 2021). A site's number counts its element's sites in the structure's order.", "The gradients are those of the magnetic state, whose order, uneven filling of the orbitals or slight distortion can give a site a gradient or an asymmetry that the structure's symmetry forbids. Where it makes a site's atoms differ, the largest is given. An NQR line leaves out the hyperfine field of that order, which would split it.", "The remaining notes are on the crystal's structure and ground state.", "A measured crystal that otherwise matches it is reported with a distortion to a lower symmetry, which the calculated one lacks.", "Without a U, the gap in r²SCAN+rVV10 of a compound with moments on an open d shell can be several times too narrow.", "r²SCAN+rVV10 can choose the wrong magnetic order, or give one to a crystal that really has none."], "caution": "Some of these results are doubtful; see the notes after them.", "values": {"sites": {"Cu": {"Vzz_1e21_V_per_m2": 6.16, "asymmetry": 0.05, "Vzz_axis": "at 84° to its shortest bond (to S)", "isotope": "63Cu", "quadrupole_coupling_size_MHz": 32.8, "highest_NQR_line_MHz": 16.4}, "Cr": {"Vzz_1e21_V_per_m2": -1.02, "asymmetry": 0.92, "isotope": "53Cr", "quadrupole_coupling_size_MHz": 3.69, "highest_NQR_line_MHz": 2.09}, "P1": {"Vzz_1e21_V_per_m2": 1.46, "asymmetry": 0.5}, "P2": {"Vzz_1e21_V_per_m2": 1.68, "asymmetry": 0.95}, "S1": {"Vzz_1e21_V_per_m2": 17.5, "asymmetry": 0.41, "isotope": "33S", "quadrupole_coupling_size_MHz": 29.4, "highest_NQR_line_MHz": 15.1}, "S2": {"Vzz_1e21_V_per_m2": 16.8, "asymmetry": 0.43, "isotope": "33S", "quadrupole_coupling_size_MHz": 28.2, "highest_NQR_line_MHz": 14.5}, "S3": {"Vzz_1e21_V_per_m2": 17.9, "asymmetry": 0.51, "isotope": "33S", "quadrupole_coupling_size_MHz": 30.0, "highest_NQR_line_MHz": 15.6}, "S4": {"Vzz_1e21_V_per_m2": 17.2, "asymmetry": 0.36, "isotope": "33S", "quadrupole_coupling_size_MHz": 28.9, "highest_NQR_line_MHz": 14.8}, "S5": {"Vzz_1e21_V_per_m2": 18.2, "asymmetry": 0.44, "isotope": "33S", "quadrupole_coupling_size_MHz": 30.6, "highest_NQR_line_MHz": 15.8}, "S6": {"Vzz_1e21_V_per_m2": 17.7, "asymmetry": 0.45, "isotope": "33S", "quadrupole_coupling_size_MHz": 29.7, "highest_NQR_line_MHz": 15.3}}}, "structure": {"cell": {"a": 5.936, "b": 10.295, "c": 13.448, "beta": 106.64}, "sites": [["Cu", "4e", 0.1789, 0.2482, 0.1393], ["Cr", "4e", 0.2514, 0.5851, 0.7492], ["P", "4e", 0.2057, 0.5858, 0.1677], ["P", "4e", 0.3115, 0.5786, 0.3359], ["S", "4e", 0.0034, 0.5604, 0.3777], ["S", "4e", 0.0225, 0.5711, 0.8745], ["S", "4e", 0.0228, 0.7477, 0.6298], ["S", "4e", 0.4667, 0.7418, 0.8802], ["S", "4e", 0.4856, 0.5807, 0.6267], ["S", "4e", 0.4903, 0.0719, 0.3695]], "relaxed_in": "r²SCAN+rVV10", "starting_structure": "a measured one from the Crystallography Open Database"}, "ground_state": {"method": "r²SCAN+rVV10", "program": "dft", "energy_above_hull_meV_per_atom": 0, "magnetic_order": "antiferromagnetic", "kind_of_order_is_decided_in_this_method": false}, "notes_on_the_results": {"notes": ["Among the atoms of Cu, Vzz lies along 2 different directions.", "By Löwdin's projections, Cu's d orbitals hold 9.77 electrons, and dxy + dx²−y² − (dxz + dyz)/2 − dz² is −0.10, with z along the axis of Vzz. These counts move charge from anions to cations, so they compare only between sites with like neighbours, and to about 0.03 electron. A positive imbalance makes Vzz more positive, but uneven p orbitals, which aren't counted, often outweigh it.", "Where the asymmetry is near 1, Vzz's sign and axis say little.", "The remaining notes are on the crystal's structure and ground state.", "The crystal's relaxation began in space group Pc with 40 atoms in the primitive cell, and ended within 0.03 Å of the higher symmetry of space group P2_1/c.", "The magnetic order is undecided, since the lowest states are too close to rank with confidence.", "The gap depends on the order: in r²SCAN+rVV10 and on the same k-points, another state, with a net moment of 3.0 μB per formula unit, has a gap that is 0.08 eV narrower."]}, "run_times": {"this_property": ["r²SCAN+rVV10 single point with electric field gradients (40 atoms, 48 k-points, spin-polarised): 2.9 min on 16 vCPUs (AMD EPYC).", "r²SCAN+rVV10 single point (40 atoms, 48 k-points, spin-polarised): 4.1 min on 16 vCPUs (AMD EPYC).", "Together these used 1.9 vCPU-hours."]}}